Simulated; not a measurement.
{"formula": "Sc8SiSe4S3", "space_group": "R-3m", "property": "optical response and colour of a metal", "method": {"name": "r²SCAN", "program": "dft", "known_error": "In our tests on 21 metals, its reflectance near 633 nm missed the measured one by 4 percentage points in the median, but by 19 to 28 in copper, TiN and AuAl₂, and in an earlier test by 38 in VN."}, "notes": ["The spectrum is that of independent particles, without local fields or spin–orbit coupling. The free electrons' damping isn't calculated, but taken as 0.1 eV. The transitions between bands are smeared by 0.1 eV, and their lifetimes, which would smooth peaks and dips, are left out.", "A reflectance is a flat surface's at normal incidence, and the colour is that of its mirror reflection in daylight. They and ε are means over polarisations. The film is free-standing and has that mean ε, and the sunlight is AM1.5G. The sphere is far smaller than the wavelength, and a value for a range is a mean over photon energy.", "The lowest plasmon is taken as the first energy at which ε₁ rises through zero with an ε₂ under 2, or under 5 if that zero is sharp. The strongest peak of energy loss can lie far higher. Over 8 eV ε₁ often grazes zero, so the plasmon can be many eV wide, and another zero could have counted. Its energy hasn't been tested against measurement."], "structure": {"cell": {"a": 7.562, "c": 18.803}, "sites": [["Sc", "6c", 0, 0, 0.2589], ["Sc", "18h", 0.1655, 0.8345, 0.0757], ["Si", "3a", 0, 0, 0], ["Se", "3b", 0, 0, 0.5], ["Se", "9d", 0.5, 0, 0.5], ["S", "9e", 0.5, 0, 0]], "relaxed_in": "r²SCAN", "starting_structure": "a calculated one from the Alexandria database"}, "values": {"unscreened_plasma_energy_of_free_electrons_eV": 3.65, "least_unscreened_plasma_energy_over_polarisations_eV": 2.88, "polarisation_of_plasmon_and_onset": "across c", "lowest_plasmon_eV": 18.68, "interband_onset_eV": null, "reflectance_percent": {"450 nm": 26, "550 nm": 31, "633 nm": 31, "650 nm": 33}, "permittivity_at_633_nm": {"ε1": 0.5, "ε2": 6.1}, "interband_ε2": {"0.5 eV": 30, "0.75 eV": 7.7, "1 eV": 10, "1.25 eV": 16, "1.5 eV": 7.5, "2 eV": 5.9, "3 eV": 4.4, "5 eV": 8.1}, "colour_CIELAB": {"L*": 62, "a*": -4, "b*": 6, "C*": 7}, "sunlight_absorbed_by_an_opaque_piece_percent": 51, "daylight_through_a_10_nm_film_percent": 53, "width_of_hyperbolic_range_eV": 0.25, "absorption_of_a_small_sphere_in_water_um2_per_um3": {"400 to 700 nm": 25, "700 to 1350 nm": 15}, "mean_interband_ε2_from_800_to_2500_nm": 12}, "ground_state": {"method": "r²SCAN", "program": "dft", "energy_above_hull_meV_per_atom": 22, "magnetic_order": "none"}, "notes_on_the_results": {"notes": ["The free electrons' plasma energy is 3.65 eV (4.0 across c and 2.9 along c). The plasmon is given for light polarised across c, where the crystal conducts best. That polarisation's ε₁ first rises through zero at 1.88 eV, but with an ε₂ of 4.6 that is too damped to count as a plasmon. With such a loss a zero counts only if its width is under a fifth of its energy, and this one's width is 1.11 eV. The lowest zero that is sharp, or has little loss, is the plasmon at 18.68 eV.", "Up to 8 eV, the mean ε₂ of the transitions between bands has local peaks of 19 at 1.2 eV and 8.2 at 5.0 eV. For light polarised across c, the ε₂ of the transitions between bands is already over 1 at 0.3 eV, the lowest energy that is looked at, so no onset is given. A clear window, in which it stays under 1 just above the plasmon, is looked for only where the plasmon lies under 5 eV.", "At 633 nm, by axis, ε is 0.68 + 4.7i across c and 0.13 + 8.8i along c. Depending on the polarisation, it reflects 27% across c and 40% along c, a contrast of 13 points.", "Between 0.5 and 5 eV, a small sphere of it in water absorbs with its most prominent peak at 1.64 eV, where its cross-section for each volume is 36 μm² per μm³ and ε is −3.3 + 3.8i. The sphere's plasmon needs ε₁ near −3.5 and a small ε₂.", "From 0.79 eV to 1.04 eV the crystal is hyperbolic: ε₁ is negative for one polarisation and positive for another, and in both larger in size than ε₂. The loss matters least at 0.88 eV, where ε is −30 + 8.3i across c and 15 + 8.4i along c. Its lower end is set by the positive ε₁, and just beyond it ε is 6.2 + 6.4i along c. Its upper end is set by the positive ε₁, and just beyond it ε is 26 + 28i along c."]}, "run_times": {"this_property": ["r²SCAN single point with independent-particle optics (16 atoms, 6×6×6 k-mesh, 219 bands, k·p interpolation between the k-points): 2.9 min on 4 vCPUs (AMD EPYC)."]}}